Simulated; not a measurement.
{"material": "TiAl on CdS(10-10)", "family": "semiconductors under one contact", "design": {"semiconductor": "CdS", "face": "(10-10)", "contact": "TiAl"}, "name": "TiAl on CdS(10-10)", "semiconductor": "CdS", "semiconductor_face": "(10-10)", "contact": "TiAl", "contact_structure": "L1₀", "contact_space_group": "P4/mmm", "spin": "none, so any magnetic order is left out", "terminating_element": null, "segregated_element": null, "method": "Periodic cells of alternating semiconductor and contact, each with two interfaces and its own orientation of the contact, which takes the strain. The learned potential PET-MAD chose each cell's endings and arrangement. Our DFT code then relaxed all but the semiconductor's middle in r²SCAN (PAW, 480 eV). A barrier joins r²SCAN's Fermi level to the bulk's HSE06 band edges through the electrostatic potential in that middle, with spin–orbit coupling in the valence edge. It and the interface energy are means of the cell's two interfaces. The interface energy is against the bulk semiconductor and the strained contact, whose strain energy is the learned potential's, at the chemical potentials given, which are in the middle of any range that is left free, and against the pure element for any added atoms. That with no reservoir has each cell at the potentials that favour it least, of those that the two crystals allow. A relaxation has settled once its forces are under 0.12 eV/Å and the next step promises under 0.03 eV, or once they are under 0.35 eV/Å and two steps have gained under 0.03 eV.", "check_against_measurements": {"summary": "The calculated electron barriers were compared with 84 published values, for cleanly laid metals and a few silicides on 16 semiconductors, and their difference between two semiconductors under one contact was 0.42 eV off (root mean square), or 0.38 eV without two partly finished cases. Diamond, SiC, GaN and ZnO were then set aside, as their barriers had been 0.6 to 1.2 eV off in separate checks of changing the contact, and on the other eleven it was 0.30 eV off, against 0.58 eV for predicting none, with barriers that were 0.16 eV too low on average, and nearly 0.4 eV on ZnS, ZnTe and CdTe. The difference between two contacts on one III–V crystal was worse than predicting none, and so was that between two nitrides or other such compounds on Si or Ge. On Ge, counting a later comparison, six of the seven contacts that were calculated under 0.35 eV measure 0.49 to 0.60. The ordered alloys, InAs, GaSb, AlSb, AlP, BP, BAs, BeTe, CdSe, the polar faces of CdS, compound contacts on any of these but Si and Ge, hole barriers, interface energies and the effect of changing the face are unchecked.", "properties": {"electron barrier": {"bar": "missed, with an error in a change of 0.42 eV, against a bar of 0.40 and 1.50 for predicting no change, once two partly finished cases are counted", "least_change_taken_as_resolved": "0.45 eV"}}, "failed": {"a barrier's change between two contacts on one III–V crystal": "an error in a change of 0.22 eV, against a bar of 0.40 and 0.17 for predicting no change", "a barrier's change between two nitrides or other such compounds on Si or Ge": "an error in a change of 0.36 eV, against a bar of 0.40 and 0.26 for predicting no change"}}, "notes": ["every interface is clean and at 0 K; the search lets the outer 3 to 4 Å of each crystal mix, which for a reactive metal can take up most or all of the contact, as that may be only 11 Å thick", "the search is short and can miss the lowest arrangement, and the barriers have no image lowering or band bending", "the k-mesh is shifted to leave out the zone's centre, so states at a band's very edge aren't sampled; a negative barrier means that the Fermi level lies in the band, and its size is rough", "VASP supplied the band edges' small steps from the k-mesh to the true extrema, and the spin–orbit shift"], "caution": "Some of these results are doubtful; see the notes after them.", "electron_barrier_eV": 0.05, "hole_barrier_eV": 2.11, "hse06_band_gap_eV": 2.16, "interface_energy_J_per_m2": -0.01, "interface_energy_with_no_reservoir_J_per_m2": 0.88, "values_are": "means over the cells", "cells_without_a_result": 0, "barrier_standard_error_eV": 0.15, "barrier_standard_error_is": "from the difference between a cell's two interfaces", "chemical_potentials_against_the_elements_eV": {"Cd": -0.81, "S": -0.81, "Ti": -0.45, "Al": -0.45}, "cells": [{"contact_face": "(001)", "contact_strains_percent": [-1.1, -3.5], "area_angstrom2": 113.1, "formula": "Al45Cd50S58Ti60", "electron_barrier_eV": -0.01, "hole_barrier_eV": 2.18, "interface_energy_J_per_m2": -0.04, "rough_electron_barriers_at_the_semiconductors_upper_and_lower_faces_from_the_field_in_its_middle_eV": [0.23, -0.26], "depth_of_the_deepest_atom_whose_bonding_differs_from_the_bulks_angstrom": 4.1, "k_mesh": [4, 2, 1], "largest_force_eV_per_angstrom": 0.047, "relaxation_settled": true, "thickest_mixed_layer_angstrom": 0.0, "contact_atoms": 105, "contact_atoms_over_3.6_angstrom_from_the_semiconductors": 73, "structure_from_the_learned_potential": {"lattice_angstrom": [[8.341, 0.0, 0.0], [0.0, 13.555, 0.0], [2.306, -2.238, 37.91]], "species": ["Al", "Al", "Al", "Al", "Al", "Al", "Al", "Al", "Al", "Al", "Al", "Al", "Al", "Al", "Al", "Ti", "Ti", "Ti", "Ti", "Ti", "Ti", "Ti", "Ti", "Ti", "Ti", "Ti", "Ti", "Ti", "Ti", "Ti", "S", "S", "S", "S", "S", "S", "S", "S", "S", "Cd", "Cd", "Cd", "Cd", "Cd", "Cd", "Cd", "Cd", "S", "S", "S", "S", "Cd", "S", "Cd", "S", "Cd", "S", "Cd", "S", "Cd", "S", "Cd", "S", "Cd", "S", "Cd", "S", "Cd", "S", "Cd", "S", "Cd", "S", "Cd", "S", "Cd", "S", "Cd", "S", "Cd", "S", "Cd", "S", "Cd", "S", "Cd", "S", "Cd", "S", "Cd", "S", "Cd", "S", "Cd", "S", "Cd", "S", "Cd", "S", "Cd", "S", "Cd", "S", "Cd", "S", "Cd", "S", "Cd", "S", "Cd", "S", "Cd", "S", "Cd", "S", "Cd", "Cd", "S", "Cd", "S", "Cd", "S", "S", "Cd", "Cd", "Cd", "Cd", "Cd", "Cd", "S", "S", "S", "S", "S", "S", "S", "S", "S", "Ti", "Ti", "Ti", "Ti", "Ti", "Ti", "Ti", "Ti", "Ti", "Ti", "Ti", "Ti", "Ti", "Ti", "Ti", "Al", "Al", "Al", "Al", "Al", "Al", "Al", "Al", "Al", "Al", "Al", "Al", "Al", "Al", "Al", "Ti", "Ti", "Ti", "Ti", "Ti", "Ti", "Ti", "Ti", "Ti", "Ti", "Ti", "Ti", "Ti", "Ti", "Ti", "Al", "Al", "Al", "Al", "Al", "Al", "Al", "Al", "Al", "Al", "Al", "Al", "Al", "Al", "Al", "Ti", "Ti", "Ti", "Ti", "Ti", "Ti", "Ti", "Ti", "Ti", "Ti", "Ti", "Ti", "Ti", "Ti", "Ti"], "cartesian_positions_angstrom": [[0.13, 3.521, -14.451], [5.739, 0.836, -14.42], [5.716, 6.206, -14.423], [0.19, 6.248, -14.416], [0.272, 8.96, -14.415], [0.291, 11.649, -14.411], [0.21, 0.803, -14.409], [5.813, 11.657, -14.395], [3.021, 11.659, -14.396], [3.011, 8.951, -14.4], [2.969, 6.217, -14.399], [5.79, 8.929, -14.393], [2.985, 0.83, -14.377], [5.653, 3.517, -14.368], [2.952, 3.52, -14.362], [7.163, 7.559, -12.419], [7.204, 13.031, -12.412], [7.074, 4.881, -12.393], [1.445, 4.859, -12.392], [4.493, 10.29, -12.37], [7.076, 2.165, -12.381], [7.283, 10.291, -12.373], [1.442, 2.202, -12.366], [4.476, 13.083, -12.335], [1.624, 7.598, -12.321], [4.406, 7.479, -12.31], [1.663, 13.043, -12.275], [1.717, 10.326, -12.146], [4.272, 4.85, -12.166], [4.262, 2.16, -12.13], [0.04, 3.542, -10.809], [3.362, 11.775, -10.78], [3.379, 8.885, -10.752], [0.116, 11.903, -10.746], [0.097, 8.708, -10.747], [5.934, 6.342, -10.727], [5.947, 0.703, -10.696], [2.555, 6.063, -10.677], [2.479, 1.055, -10.548], [5.691, 3.502, -9.964], [5.898, 10.396, -9.963], [2.838, 3.532, -9.884], [1.622, 10.12, -9.252], [2.123, 0.138, -8.027], [6.252, 0.058, -8.073], [6.258, 6.663, -8.034], [2.142, 6.598, -7.933], [6.29, 4.145, -7.659], [2.134, 4.094, -7.605], [6.216, 11.055, -7.652], [2.041, 11.211, -7.203], [4.186, 10.043, -6.538], [4.206, 7.532, -6.758], [4.244, 3.254, -6.493], [4.215, 0.755, -6.711], [-0.13, 10.013, -6.493], [0.012, 7.506, -6.796], [0.009, 3.231, -6.545], [-0.013, 0.729, -6.752], [0.0, 0.003, -4.214], [0.0, 11.004, -4.214], [0.0, 6.781, -4.214], [0.0, 4.226, -4.214], [4.17, 0.003, -4.214], [4.17, 11.004, -4.214], [4.17, 6.781, -4.214], [4.17, 4.226, -4.214], [6.256, 10.169, -3.01], [6.256, 7.615, -3.01], [6.256, 3.392, -3.01], [6.256, 0.837, -3.01], [2.085, 10.169, -3.01], [2.085, 7.615, -3.01], [2.085, 3.392, -3.01], [2.085, 0.837, -3.01], [2.085, 0.003, -0.602], [2.085, 11.004, -0.602], [2.085, 6.781, -0.602], [2.085, 4.226, -0.602], [6.256, 0.003, -0.602], [6.256, 11.004, -0.602], [6.256, 6.781, -0.602], [6.256, 4.226, -0.602], [0.0, 10.169, 0.602], [0.0, 7.615, 0.602], [0.0, 3.392, 0.602], [0.0, 0.837, 0.602], [4.17, 10.169, 0.602], [4.17, 7.615, 0.602], [4.17, 3.392, 0.602], [4.17, 0.837, 0.602], [4.17, 0.003, 3.01], [4.17, 11.004, 3.01], [4.17, 6.781, 3.01], [4.17, 4.226, 3.01], [0.0, 0.003, 3.01], [0.0, 11.004, 3.01], [0.0, 6.781, 3.01], [0.0, 4.226, 3.01], [2.085, 10.169, 4.214], [2.085, 7.615, 4.214], [2.085, 3.392, 4.214], [2.085, 0.837, 4.214], [6.256, 10.169, 4.214], [6.256, 7.615, 4.214], [6.256, 3.392, 4.214], [6.256, 0.837, 4.214], [6.232, 0.076, 6.625], [6.398, 11.07, 6.483], [6.312, 6.83, 6.636], [6.14, 4.245, 6.704], [2.025, -0.015, 6.626], [2.141, 10.962, 6.729], [2.239, 6.903, 6.683], [2.083, 4.345, 6.488], [0.017, 3.358, 7.412], [0.056, 10.025, 7.824], [4.107, 0.883, 7.758], [4.35, 10.258, 7.869], [0.093, 7.46, 7.976], [4.058, 3.436, 7.977], [4.313, 7.678, 8.037], [8.288, 0.926, 8.048], [4.354, 12.678, 9.58], [6.541, 10.893, 9.716], [2.424, 4.173, 10.001], [5.101, 6.886, 10.401], [7.918, 6.83, 10.406], [8.071, 1.254, 10.527], [8.264, 4.044, 11.373], [2.319, 1.515, 11.395], [5.432, 1.002, 11.401], [8.315, 9.288, 11.486], [5.038, 4.164, 11.446], [2.734, 11.906, 11.497], [2.478, 6.718, 11.513], [7.908, 12.288, 11.53], [5.086, 9.475, 11.574], [6.674, 5.391, 12.845], [6.64, 2.7, 12.91], [6.67, 8.044, 12.929], [3.879, 2.618, 12.973], [1.118, 10.8, 13.006], [1.172, 13.502, 13.008], [3.896, 13.479, 13.024], [6.706, 10.724, 13.053], [1.074, 2.664, 13.091], [1.12, 5.356, 13.103], [1.148, 8.03, 13.133], [3.852, 5.376, 13.122], [3.868, 8.05, 13.144], [6.689, 13.51, 13.149], [3.906, 10.761, 13.196], [8.027, 6.705, 15.096], [5.328, 6.696, 15.096], [8.06, 1.306, 15.103], [5.292, 4.0, 15.102], [8.016, 4.012, 15.105], [5.305, 12.134, 15.121], [2.509, 3.975, 15.115], [5.273, 1.315, 15.116], [2.505, 1.285, 15.125], [8.07, 9.415, 15.137], [2.486, 9.434, 15.143], [8.093, 12.127, 15.142], [2.499, 12.148, 15.152], [5.325, 9.397, 15.16], [2.502, 6.702, 15.176], [1.123, 10.78, 17.25], [1.12, 8.064, 17.218], [1.103, 5.348, 17.21], [1.099, 2.64, 17.201], [1.117, 13.488, 17.238], [6.694, 10.766, 17.232], [6.691, 8.051, 17.246], [6.676, 5.351, 17.24], [6.658, 2.656, 17.227], [6.674, 13.495, 17.195], [3.908, 10.782, 17.212], [3.914, 8.058, 17.222], [3.9, 5.342, 17.205], [3.886, 2.637, 17.228], [3.889, 13.495, 17.233], [2.511, 12.133, 19.324], [2.526, 9.418, 19.314], [2.515, 6.703, 19.309], [2.494, 3.997, 19.315], [2.486, 1.291, 19.324], [8.065, 12.132, 19.319], [8.087, 9.416, 19.331], [8.084, 6.707, 19.326], [8.063, 3.996, 19.316], [8.049, 1.287, 19.31], [5.289, 12.132, 19.31], [5.31, 9.422, 19.316], [5.3, 6.705, 19.317], [5.27, 3.996, 19.318], [5.266, 1.285, 19.314], [1.141, 10.771, 21.417], [1.16, 8.06, 21.422], [1.122, 5.351, 21.417], [1.074, 2.641, 21.414], [1.081, 13.485, 21.413], [6.695, 10.785, 21.418], [6.711, 8.061, 21.431], [6.681, 5.338, 21.408], [6.642, 2.63, 21.391], [6.648, 13.489, 21.393], [3.925, 10.77, 21.404], [3.934, 8.066, 21.377], [3.907, 5.36, 21.408], [3.87, 2.644, 21.42], [3.881, 13.481, 21.422]]}, "structure_relaxed_in_r2scan": {"lattice_angstrom": [[8.341, 0.0, 0.0], [0.0, 13.555, 0.0], [2.314, -2.228, 37.804]], "species": ["Al", "Al", "Al", "Al", "Al", "Al", "Al", "Al", "Al", "Al", "Al", "Al", "Al", "Al", "Al", "Ti", "Ti", "Ti", "Ti", "Ti", "Ti", "Ti", "Ti", "Ti", "Ti", "Ti", "Ti", "Ti", "Ti", "Ti", "S", "S", "S", "S", "S", "S", "S", "S", "S", "Cd", "Cd", "Cd", "Cd", "Cd", "Cd", "Cd", "Cd", "S", "S", "S", "S", "Cd", "S", "Cd", "S", "Cd", "S", "Cd", "S", "Cd", "S", "Cd", "S", "Cd", "S", "Cd", "S", "Cd", "S", "Cd", "S", "Cd", "S", "Cd", "S", "Cd", "S", "Cd", "S", "Cd", "S", "Cd", "S", "Cd", "S", "Cd", "S", "Cd", "S", "Cd", "S", "Cd", "S", "Cd", "S", "Cd", "S", "Cd", "S", "Cd", "S", "Cd", "S", "Cd", "S", "Cd", "S", "Cd", "S", "Cd", "S", "Cd", "S", "Cd", "S", "Cd", "Cd", "S", "Cd", "S", "Cd", "S", "S", "Cd", "Cd", "Cd", "Cd", "Cd", "Cd", "S", "S", "S", "S", "S", "S", "S", "S", "S", "Ti", "Ti", "Ti", "Ti", "Ti", "Ti", "Ti", "Ti", "Ti", "Ti", "Ti", "Ti", "Ti", "Ti", "Ti", "Al", "Al", "Al", "Al", "Al", "Al", "Al", "Al", "Al", "Al", "Al", "Al", "Al", "Al", "Al", "Ti", "Ti", "Ti", "Ti", "Ti", "Ti", "Ti", "Ti", "Ti", "Ti", "Ti", "Ti", "Ti", "Ti", "Ti", "Al", "Al", "Al", "Al", "Al", "Al", "Al", "Al", "Al", "Al", "Al", "Al", "Al", "Al", "Al", "Ti", "Ti", "Ti", "Ti", "Ti", "Ti", "Ti", "Ti", "Ti", "Ti", "Ti", "Ti", "Ti", "Ti", "Ti"], "cartesian_positions_angstrom": [[0.111, 3.513, -14.439], [5.753, 0.824, -14.425], [5.699, 6.198, -14.418], [0.169, 6.244, -14.395], [0.268, 8.947, -14.413], [0.301, 11.655, -14.406], [0.198, 0.801, -14.393], [5.827, 11.652, -14.397], [3.036, 11.651, -14.398], [3.012, 8.939, -14.4], [2.956, 6.206, -14.401], [5.783, 8.914, -14.391], [2.988, 0.828, -14.378], [5.639, 3.506, -14.376], [2.931, 3.512, -14.367], [7.133, 7.571, -12.422], [7.219, 13.012, -12.414], [7.036, 4.872, -12.424], [1.447, 4.861, -12.423], [4.496, 10.278, -12.4], [7.025, 2.161, -12.406], [7.326, 10.284, -12.422], [1.422, 2.208, -12.382], [4.508, 13.081, -12.386], [1.609, 7.631, -12.35], [4.371, 7.432, -12.33], [1.703, 13.039, -12.306], [1.736, 10.336, -12.17], [4.26, 4.82, -12.188], [4.219, 2.134, -12.146], [0.022, 3.55, -10.813], [3.352, 11.784, -10.833], [3.396, 8.9, -10.773], [0.162, 11.892, -10.748], [0.096, 8.676, -10.732], [5.934, 6.36, -10.692], [5.944, 0.67, -10.667], [2.564, 6.103, -10.691], [2.432, 1.035, -10.516], [5.701, 3.501, -9.995], [5.916, 10.442, -10.026], [2.816, 3.536, -9.949], [1.634, 10.102, -9.263], [2.114, 0.156, -8.05], [6.262, 0.064, -8.067], [6.27, 6.679, -8.039], [2.17, 6.632, -8.009], [6.271, 4.149, -7.655], [2.136, 4.118, -7.625], [6.222, 11.05, -7.667], [2.043, 11.235, -7.205], [4.187, 10.066, -6.55], [4.208, 7.547, -6.739], [4.223, 3.265, -6.502], [4.208, 0.759, -6.695], [-0.117, 10.025, -6.507], [0.039, 7.509, -6.788], [0.013, 3.268, -6.57], [-0.008, 0.758, -6.73], [0.0, 0.003, -4.214], [0.0, 11.004, -4.214], [0.0, 6.781, -4.214], [0.0, 4.226, -4.214], [4.17, 0.003, -4.214], [4.17, 11.004, -4.214], [4.17, 6.781, -4.214], [4.17, 4.226, -4.214], [6.256, 10.169, -3.01], [6.256, 7.615, -3.01], [6.256, 3.392, -3.01], [6.256, 0.837, -3.01], [2.085, 10.169, -3.01], [2.085, 7.615, -3.01], [2.085, 3.392, -3.01], [2.085, 0.837, -3.01], [2.085, 0.003, -0.602], [2.085, 11.004, -0.602], [2.085, 6.781, -0.602], [2.085, 4.226, -0.602], [6.256, 0.003, -0.602], [6.256, 11.004, -0.602], [6.256, 6.781, -0.602], [6.256, 4.226, -0.602], [0.0, 10.169, 0.602], [0.0, 7.615, 0.602], [0.0, 3.392, 0.602], [0.0, 0.837, 0.602], [4.17, 10.169, 0.602], [4.17, 7.615, 0.602], [4.17, 3.392, 0.602], [4.17, 0.837, 0.602], [4.17, 0.003, 3.01], [4.17, 11.004, 3.01], [4.17, 6.781, 3.01], [4.17, 4.226, 3.01], [0.0, 0.003, 3.01], [0.0, 11.004, 3.01], [0.0, 6.781, 3.01], [0.0, 4.226, 3.01], [2.085, 10.169, 4.214], [2.085, 7.615, 4.214], [2.085, 3.392, 4.214], [2.085, 0.837, 4.214], [6.256, 10.169, 4.214], [6.256, 7.615, 4.214], [6.256, 3.392, 4.214], [6.256, 0.837, 4.214], [6.207, 0.036, 6.64], [6.391, 11.062, 6.477], [6.317, 6.848, 6.667], [6.059, 4.266, 6.676], [2.002, -0.016, 6.657], [2.127, 10.963, 6.68], [2.244, 6.894, 6.721], [2.025, 4.343, 6.498], [-0.072, 3.368, 7.368], [0.107, 10.052, 7.964], [4.092, 0.921, 7.73], [4.324, 10.311, 7.871], [0.096, 7.428, 8.007], [3.947, 3.487, 8.063], [4.325, 7.701, 8.055], [8.262, 0.943, 8.031], [4.323, 12.711, 9.567], [6.553, 10.954, 9.678], [2.529, 4.109, 10.29], [5.152, 6.91, 10.46], [8.003, 6.821, 10.483], [8.075, 1.254, 10.579], [8.25, 4.047, 11.342], [2.364, 1.476, 11.41], [5.411, 0.978, 11.431], [8.352, 9.29, 11.543], [5.09, 4.13, 11.483], [2.733, 11.895, 11.53], [2.512, 6.772, 11.502], [7.904, 12.251, 11.564], [5.117, 9.514, 11.562], [6.69, 5.407, 12.863], [6.641, 2.719, 12.92], [6.69, 8.056, 12.957], [3.872, 2.598, 12.989], [1.118, 10.823, 13.035], [1.161, 13.508, 13.008], [3.884, 13.483, 13.053], [6.73, 10.706, 13.088], [1.056, 2.649, 13.089], [1.133, 5.344, 13.109], [1.168, 8.013, 13.181], [3.871, 5.37, 13.131], [3.908, 8.037, 13.169], [6.719, 13.538, 13.173], [3.922, 10.743, 13.22], [8.044, 6.698, 15.104], [5.337, 6.687, 15.105], [8.067, 1.309, 15.123], [5.287, 3.999, 15.107], [8.014, 4.009, 15.102], [5.315, 12.139, 15.108], [2.51, 3.968, 15.098], [5.275, 1.323, 15.119], [2.501, 1.286, 15.125], [8.087, 9.418, 15.158], [2.503, 9.425, 15.135], [8.108, 12.135, 15.153], [2.5, 12.148, 15.15], [5.344, 9.389, 15.164], [2.524, 6.686, 15.169], [1.143, 10.777, 17.237], [1.139, 8.059, 17.17], [1.11, 5.342, 17.178], [1.091, 2.643, 17.172], [1.122, 13.496, 17.23], [6.7, 10.77, 17.205], [6.709, 8.043, 17.221], [6.68, 5.359, 17.219], [6.648, 2.663, 17.206], [6.677, 13.496, 17.162], [3.922, 10.781, 17.173], [3.931, 8.055, 17.2], [3.904, 5.339, 17.178], [3.874, 2.635, 17.208], [3.898, 13.493, 17.203], [2.528, 12.134, 19.274], [2.542, 9.413, 19.265], [2.523, 6.704, 19.264], [2.488, 3.998, 19.271], [2.485, 1.295, 19.277], [8.067, 12.133, 19.269], [8.105, 9.409, 19.278], [8.097, 6.707, 19.279], [8.062, 3.999, 19.268], [8.046, 1.292, 19.262], [5.296, 12.133, 19.264], [5.324, 9.426, 19.27], [5.308, 6.705, 19.275], [5.263, 3.997, 19.272], [5.258, 1.283, 19.264], [1.164, 10.774, 21.326], [1.177, 8.058, 21.382], [1.122, 5.352, 21.344], [1.061, 2.649, 21.358], [1.077, 13.486, 21.336], [6.72, 10.791, 21.35], [6.734, 8.06, 21.37], [6.683, 5.331, 21.337], [6.63, 2.624, 21.308], [6.643, 13.497, 21.322], [3.939, 10.776, 21.349], [3.951, 8.071, 21.304], [3.902, 5.365, 21.348], [3.856, 2.648, 21.36], [3.876, 13.481, 21.358]]}}, {"contact_face": "(001)", "contact_strains_percent": [5.7, -3.2], "area_angstrom2": 113.1, "formula": "Al42Cd50S59Ti56", "electron_barrier_eV": 0.09, "hole_barrier_eV": 2.08, "interface_energy_J_per_m2": -0.21, "rough_electron_barriers_at_the_semiconductors_upper_and_lower_faces_from_the_field_in_its_middle_eV": [-0.17, 0.34], "depth_of_the_deepest_atom_whose_bonding_differs_from_the_bulks_angstrom": 4.0, "k_mesh": [4, 2, 1], "largest_force_eV_per_angstrom": 0.119, "relaxation_settled": true, "thickest_mixed_layer_angstrom": 0.0, "contact_atoms": 98, "contact_atoms_over_3.6_angstrom_from_the_semiconductors": 55, "structure_from_the_learned_potential": {"lattice_angstrom": [[4.17, 6.778, 0.0], [-12.511, 6.778, 0.0], [3.679, -5.447, 37.81]], "species": ["Al", "Al", "Al", "Al", "Al", "Al", "Al", "Al", "Al", "Al", "Al", "Al", "Al", "Al", "Ti", "Ti", "Ti", "Ti", "Ti", "Ti", "Ti", "Ti", "Ti", "Ti", "Ti", "Ti", "Ti", "Ti", "S", "S", "S", "S", "S", "S", "S", "S", "S", "Cd", "S", "Cd", "Cd", "Cd", "Cd", "Cd", "Cd", "S", "S", "S", "Cd", "S", "Cd", "Cd", "S", "Cd", "S", "Cd", "S", "Cd", "S", "Cd", "S", "Cd", "S", "Cd", "S", "Cd", "S", "Cd", "S", "Cd", "S", "Cd", "S", "Cd", "S", "Cd", "S", "Cd", "S", "Cd", "S", "Cd", "S", "Cd", "S", "Cd", "S", "Cd", "S", "Cd", "S", "Cd", "S", "Cd", "S", "Cd", "S", "Cd", "S", "Cd", "S", "Cd", "S", "Cd", "S", "Cd", "S", "Cd", "S", "Cd", "S", "Cd", "S", "Cd", "S", "Cd", "Cd", "S", "S", "Cd", "S", "S", "Cd", "Cd", "Cd", "Cd", "Cd", "Cd", "S", "S", "S", "S", "S", "S", "S", "S", "S", "Ti", "Ti", "Ti", "Ti", "Ti", "Ti", "Ti", "Ti", "Ti", "Ti", "Ti", "Ti", "Ti", "Ti", "Al", "Al", "Al", "Al", "Al", "Al", "Al", "Al", "Al", "Al", "Al", "Al", "Al", "Al", "Ti", "Ti", "Ti", "Ti", "Ti", "Ti", "Ti", "Ti", "Ti", "Ti", "Ti", "Ti", "Ti", "Ti", "Al", "Al", "Al", "Al", "Al", "Al", "Al", "Al", "Al", "Al", "Al", "Al", "Al", "Al", "Ti", "Ti", "Ti", "Ti", "Ti", "Ti", "Ti", "Ti", "Ti", "Ti", "Ti", "Ti", "Ti", "Ti"], "cartesian_positions_angstrom": [[-0.272, 9.16, -14.778], [-5.07, 5.364, -14.792], [-6.23, 11.075, -14.772], [-5.675, 8.152, -14.788], [-7.709, 4.914, -14.786], [-2.951, 8.72, -14.771], [0.304, 6.243, -14.736], [-8.98, 10.48, -14.736], [-8.336, 7.692, -14.757], [-2.386, 5.795, -14.725], [-11.013, 7.249, -14.714], [0.883, 3.251, -14.678], [2.942, 6.707, -14.64], [-1.778, 2.755, -14.618], [-7.844, 12.145, -12.907], [-4.597, 9.931, -12.894], [-1.331, 7.539, -12.83], [-3.99, 7.115, -12.818], [-6.106, 3.712, -12.789], [-0.832, 4.544, -12.751], [-3.477, 4.155, -12.756], [-7.272, 9.347, -12.742], [-9.303, 5.978, -12.721], [1.878, 4.981, -12.639], [1.294, 7.911, -12.541], [-9.973, 8.814, -12.51], [-0.18, 1.365, -12.519], [-6.606, 6.568, -12.485], [0.684, 3.234, -11.365], [-0.437, 9.242, -11.348], [0.141, 6.176, -11.308], [-4.862, 5.449, -11.257], [-11.107, 6.79, -11.259], [-8.807, 10.757, -11.228], [-8.274, 7.705, -11.213], [-7.817, 4.57, -11.186], [-5.311, 8.479, -11.167], [-2.446, 6.24, -10.506], [-1.544, 0.997, -10.461], [-6.214, 10.934, -10.374], [-2.031, 3.45, -10.226], [-2.456, 8.931, -9.698], [-10.233, 9.206, -9.385], [-10.456, 6.887, -7.941], [2.167, 6.822, -8.08], [-6.285, 3.961, -7.874], [-6.244, 11.099, -7.926], [-2.109, 4.205, -7.795], [-2.068, 6.779, -7.77], [2.104, 4.313, -7.702], [-6.28, 6.422, -7.506], [-4.163, 3.282, -6.579], [0.089, 7.526, -6.684], [0.007, 3.393, -6.596], [-0.03, 0.84, -6.632], [-4.25, 10.153, -6.596], [-4.244, 7.579, -6.618], [-8.294, 10.217, -6.612], [-8.294, 7.614, -6.648], [0.0, 6.781, -4.214], [0.0, 4.226, -4.214], [0.0, 0.003, -4.214], [-8.341, 11.004, -4.214], [-4.17, 6.781, -4.214], [-4.17, 4.226, -4.214], [-8.341, 6.781, -4.214], [-4.17, 11.004, -4.214], [-2.085, 3.392, -3.01], [2.085, 7.615, -3.01], [2.085, 3.392, -3.01], [-10.426, 7.615, -3.01], [-6.256, 3.392, -3.01], [-2.085, 7.615, -3.01], [-6.256, 10.169, -3.01], [-6.256, 7.615, -3.01], [2.085, 6.781, -0.602], [2.085, 4.226, -0.602], [-10.426, 6.781, -0.602], [-6.256, 11.004, -0.602], [-2.085, 6.781, -0.602], [-2.085, 4.226, -0.602], [-6.256, 6.781, -0.602], [-6.256, 4.226, -0.602], [0.0, 3.392, 0.602], [0.0, 0.837, 0.602], [-8.341, 10.169, 0.602], [-8.341, 7.615, 0.602], [-4.17, 3.392, 0.602], [0.0, 7.615, 0.602], [-4.17, 10.169, 0.602], [-4.17, 7.615, 0.602], [0.0, 0.003, 3.01], [-8.341, 11.004, 3.01], [-8.341, 6.781, 3.01], [-4.17, 11.004, 3.01], [0.0, 6.781, 3.01], [0.0, 4.226, 3.01], [-4.17, 6.781, 3.01], [-4.17, 4.226, 3.01], [2.085, 3.392, 4.214], [-10.426, 7.615, 4.214], [-6.256, 10.169, 4.214], [-6.256, 7.615, 4.214], [-2.085, 3.392, 4.214], [2.085, 7.615, 4.214], [-6.256, 3.392, 4.214], [-2.085, 7.615, 4.214], [-10.305, 6.789, 6.61], [-6.29, 10.992, 6.654], [-6.27, 6.794, 6.654], [-6.263, 4.218, 6.618], [1.994, 6.81, 6.608], [2.158, 4.249, 6.61], [-2.104, 6.805, 6.614], [-2.067, 4.226, 6.588], [-4.175, 9.939, 7.439], [0.045, 3.286, 7.421], [0.008, 0.823, 7.716], [-4.173, 7.516, 7.92], [-4.173, 3.334, 7.951], [-0.039, 7.567, 7.977], [-8.329, 7.626, 8.004], [-8.338, 10.215, 8.041], [-3.846, 5.435, 9.526], [-8.282, 12.691, 9.522], [-0.147, 7.577, 10.494], [-8.566, 7.583, 10.547], [-8.961, 10.396, 10.834], [-8.394, 4.93, 11.368], [0.827, 3.386, 11.461], [-2.813, 8.731, 11.451], [-6.012, 8.231, 11.447], [-2.315, 2.652, 11.52], [-2.164, 5.716, 11.562], [-11.109, 6.905, 11.558], [2.499, 6.369, 11.588], [-5.242, 5.077, 11.695], [-0.359, 1.476, 12.699], [-4.14, 7.027, 12.712], [-4.814, 9.859, 12.915], [-10.177, 8.764, 12.962], [-6.906, 6.371, 12.983], [-0.902, 4.321, 13.035], [-7.511, 9.24, 13.042], [-3.559, 4.011, 13.056], [-1.476, 7.395, 13.061], [1.149, 7.789, 13.084], [-6.33, 3.497, 13.086], [-8.129, 12.16, 13.128], [-9.599, 5.879, 13.143], [1.728, 4.817, 13.201], [-5.825, 8.054, 14.996], [-0.481, 9.08, 14.999], [-8.528, 7.588, 15.013], [-6.44, 10.905, 15.012], [0.091, 6.122, 15.013], [-3.199, 8.547, 15.017], [-2.599, 5.707, 15.027], [-11.246, 7.14, 15.049], [0.687, 3.082, 15.058], [-9.128, 10.387, 15.044], [-5.245, 5.25, 15.037], [-1.952, 2.693, 15.058], [-7.926, 4.678, 15.042], [2.8, 6.674, 15.065], [-4.81, 9.74, 17.063], [-6.89, 6.373, 17.053], [-9.566, 5.861, 17.02], [-8.082, 12.159, 17.015], [-7.485, 9.25, 17.051], [-10.165, 8.754, 17.089], [-0.336, 1.51, 17.138], [1.143, 7.827, 17.043], [1.748, 4.891, 17.017], [-0.931, 4.42, 17.025], [-3.629, 3.988, 17.023], [-2.136, 10.251, 17.04], [-1.537, 7.342, 17.021], [-4.219, 6.877, 17.086], [-3.178, 8.539, 19.054], [-5.262, 5.168, 19.06], [-7.948, 4.68, 19.056], [-6.446, 10.966, 19.053], [-5.856, 8.04, 19.073], [-8.527, 7.538, 19.073], [-11.191, 7.041, 19.068], [2.801, 6.568, 19.043], [-9.118, 10.488, 19.056], [0.711, 3.25, 19.057], [-1.985, 2.781, 19.036], [-0.501, 9.051, 19.023], [0.103, 6.116, 19.027], [-2.578, 5.649, 19.049], [-4.825, 9.73, 21.066], [-6.901, 6.34, 21.097], [-9.572, 5.835, 21.116], [-8.056, 12.156, 21.084], [-7.471, 9.251, 21.061], [-10.156, 8.783, 21.059], [-0.328, 1.534, 21.027], [1.152, 7.839, 20.959], [1.755, 4.947, 21.049], [-0.934, 4.453, 21.056], [-3.629, 3.934, 21.042], [-2.159, 10.228, 21.02], [-1.536, 7.356, 21.039], [-4.225, 6.842, 21.111]]}, "structure_relaxed_in_r2scan": {"lattice_angstrom": [[4.17, 6.778, 0.0], [-12.511, 6.778, 0.0], [3.664, -5.44, 37.851]], "species": ["Al", "Al", "Al", "Al", "Al", "Al", "Al", "Al", "Al", "Al", "Al", "Al", "Al", "Al", "Ti", "Ti", "Ti", "Ti", "Ti", "Ti", "Ti", "Ti", "Ti", "Ti", "Ti", "Ti", "Ti", "Ti", "S", "S", "S", "S", "S", "S", "S", "S", "S", "Cd", "S", "Cd", "Cd", "Cd", "Cd", "Cd", "Cd", "S", "S", "S", "Cd", "S", "Cd", "Cd", "S", "Cd", "S", "Cd", "S", "Cd", "S", "Cd", "S", "Cd", "S", "Cd", "S", "Cd", "S", "Cd", "S", "Cd", "S", "Cd", "S", "Cd", "S", "Cd", "S", "Cd", "S", "Cd", "S", "Cd", "S", "Cd", "S", "Cd", "S", "Cd", "S", "Cd", "S", "Cd", "S", "Cd", "S", "Cd", "S", "Cd", "S", "Cd", "S", "Cd", "S", "Cd", "S", "Cd", "S", "Cd", "S", "Cd", "S", "Cd", "S", "Cd", "S", "Cd", "Cd", "S", "S", "Cd", "S", "S", "Cd", "Cd", "Cd", "Cd", "Cd", "Cd", "S", "S", "S", "S", "S", "S", "S", "S", "S", "Ti", "Ti", "Ti", "Ti", "Ti", "Ti", "Ti", "Ti", "Ti", "Ti", "Ti", "Ti", "Ti", "Ti", "Al", "Al", "Al", "Al", "Al", "Al", "Al", "Al", "Al", "Al", "Al", "Al", "Al", "Al", "Ti", "Ti", "Ti", "Ti", "Ti", "Ti", "Ti", "Ti", "Ti", "Ti", "Ti", "Ti", "Ti", "Ti", "Al", "Al", "Al", "Al", "Al", "Al", "Al", "Al", "Al", "Al", "Al", "Al", "Al", "Al", "Ti", "Ti", "Ti", "Ti", "Ti", "Ti", "Ti", "Ti", "Ti", "Ti", "Ti", "Ti", "Ti", "Ti"], "cartesian_positions_angstrom": [[-0.262, 9.164, -14.817], [-5.058, 5.36, -14.819], [-6.231, 11.078, -14.823], [-5.688, 8.148, -14.802], [-7.703, 4.927, -14.803], [-2.936, 8.713, -14.804], [0.318, 6.225, -14.792], [-8.971, 10.461, -14.769], [-8.343, 7.686, -14.754], [-2.375, 5.785, -14.772], [-11.002, 7.233, -14.744], [0.899, 3.237, -14.719], [2.958, 6.694, -14.687], [-1.766, 2.754, -14.68], [-7.826, 12.125, -12.94], [-4.607, 9.944, -12.951], [-1.259, 7.516, -12.884], [-3.966, 7.106, -12.865], [-6.073, 3.682, -12.831], [-0.82, 4.522, -12.773], [-3.452, 4.12, -12.78], [-7.257, 9.368, -12.731], [-9.32, 5.934, -12.689], [1.873, 4.989, -12.693], [1.326, 7.942, -12.572], [-10.026, 8.81, -12.523], [-0.226, 1.38, -12.55], [-6.602, 6.542, -12.461], [0.672, 3.237, -11.379], [-0.435, 9.218, -11.312], [0.226, 6.181, -11.355], [-4.837, 5.428, -11.325], [-11.152, 6.822, -11.305], [-8.912, 10.75, -11.279], [-8.293, 7.697, -11.283], [-7.738, 4.532, -11.215], [-5.311, 8.419, -11.235], [-2.394, 6.194, -10.577], [-1.544, 1.042, -10.409], [-6.216, 10.934, -10.434], [-2.016, 3.468, -10.184], [-2.555, 8.888, -9.748], [-10.255, 9.216, -9.345], [-10.471, 6.915, -7.97], [2.155, 6.88, -8.054], [-6.289, 4.026, -7.884], [-6.255, 11.112, -7.931], [-2.112, 4.22, -7.725], [-2.088, 6.804, -7.826], [2.093, 4.382, -7.667], [-6.281, 6.464, -7.445], [-4.197, 3.297, -6.596], [0.054, 7.55, -6.663], [0.024, 3.39, -6.606], [-0.046, 0.858, -6.585], [-4.245, 10.181, -6.625], [-4.235, 7.612, -6.596], [-8.307, 10.222, -6.636], [-8.293, 7.638, -6.594], [0.0, 6.781, -4.214], [0.0, 4.226, -4.214], [0.0, 0.003, -4.214], [-8.341, 11.004, -4.214], [-4.17, 6.781, -4.214], [-4.17, 4.226, -4.214], [-8.341, 6.781, -4.214], [-4.17, 11.004, -4.214], [-2.085, 3.392, -3.01], [2.085, 7.615, -3.01], [2.085, 3.392, -3.01], [-10.426, 7.615, -3.01], [-6.256, 3.392, -3.01], [-2.085, 7.615, -3.01], [-6.256, 10.169, -3.01], [-6.256, 7.615, -3.01], [2.085, 6.781, -0.602], [2.085, 4.226, -0.602], [-10.426, 6.781, -0.602], [-6.256, 11.004, -0.602], [-2.085, 6.781, -0.602], [-2.085, 4.226, -0.602], [-6.256, 6.781, -0.602], [-6.256, 4.226, -0.602], [0.0, 3.392, 0.602], [0.0, 0.837, 0.602], [-8.341, 10.169, 0.602], [-8.341, 7.615, 0.602], [-4.17, 3.392, 0.602], [0.0, 7.615, 0.602], [-4.17, 10.169, 0.602], [-4.17, 7.615, 0.602], [0.0, 0.003, 3.01], [-8.341, 11.004, 3.01], [-8.341, 6.781, 3.01], [-4.17, 11.004, 3.01], [0.0, 6.781, 3.01], [0.0, 4.226, 3.01], [-4.17, 6.781, 3.01], [-4.17, 4.226, 3.01], [2.085, 3.392, 4.214], [-10.426, 7.615, 4.214], [-6.256, 10.169, 4.214], [-6.256, 7.615, 4.214], [-2.085, 3.392, 4.214], [2.085, 7.615, 4.214], [-6.256, 3.392, 4.214], [-2.085, 7.615, 4.214], [-10.307, 6.797, 6.613], [-6.29, 11.007, 6.643], [-6.272, 6.783, 6.665], [-6.264, 4.22, 6.596], [2.016, 6.808, 6.608], [2.167, 4.25, 6.608], [-2.13, 6.774, 6.615], [-2.095, 4.212, 6.573], [-4.172, 9.962, 7.432], [0.032, 3.316, 7.393], [0.015, 0.852, 7.698], [-4.181, 7.54, 7.917], [-4.198, 3.279, 7.995], [-0.044, 7.51, 7.935], [-8.332, 7.624, 7.986], [-8.328, 10.205, 8.067], [-3.856, 5.405, 9.508], [-8.27, 12.672, 9.504], [-0.158, 7.594, 10.497], [-8.585, 7.584, 10.592], [-8.909, 10.388, 10.881], [-8.43, 4.969, 11.348], [0.843, 3.398, 11.472], [-2.856, 8.754, 11.523], [-5.998, 8.198, 11.516], [-2.262, 2.684, 11.574], [-2.205, 5.731, 11.561], [-11.146, 6.905, 11.554], [2.497, 6.382, 11.598], [-5.262, 5.048, 11.702], [-0.37, 1.485, 12.651], [-4.158, 7.004, 12.67], [-4.805, 9.892, 12.912], [-10.187, 8.778, 12.966], [-6.953, 6.318, 12.957], [-0.908, 4.332, 13.054], [-7.524, 9.247, 13.073], [-3.563, 4.031, 13.084], [-1.487, 7.393, 13.076], [1.143, 7.798, 13.088], [-6.318, 3.488, 13.161], [-8.141, 12.17, 13.177], [-9.645, 5.903, 13.169], [1.748, 4.831, 13.235], [-5.828, 8.038, 14.993], [-0.475, 9.066, 15.026], [-8.533, 7.585, 15.025], [-6.441, 10.892, 15.024], [0.08, 6.132, 15.027], [-3.215, 8.521, 15.033], [-2.607, 5.71, 15.049], [-11.253, 7.161, 15.067], [0.673, 3.082, 15.067], [-9.133, 10.375, 15.067], [-5.254, 5.276, 15.043], [-1.953, 2.696, 15.081], [-7.94, 4.69, 15.046], [2.794, 6.703, 15.081], [-4.822, 9.746, 17.073], [-6.898, 6.368, 17.071], [-9.576, 5.866, 17.014], [-8.088, 12.157, 17.006], [-7.493, 9.247, 17.056], [-10.174, 8.76, 17.097], [-0.34, 1.516, 17.173], [1.139, 7.84, 17.062], [1.746, 4.898, 17.018], [-0.929, 4.426, 17.038], [-3.642, 3.999, 17.029], [-2.143, 10.25, 17.04], [-1.546, 7.337, 17.032], [-4.233, 6.883, 17.122], [-3.183, 8.542, 19.053], [-5.27, 5.158, 19.064], [-7.961, 4.679, 19.063], [-6.458, 10.972, 19.055], [-5.869, 8.046, 19.073], [-8.537, 7.537, 19.078], [-11.195, 7.033, 19.07], [2.798, 6.558, 19.052], [-9.125, 10.496, 19.068], [0.706, 3.268, 19.066], [-1.993, 2.798, 19.041], [-0.511, 9.057, 19.028], [0.1, 6.108, 19.037], [-2.581, 5.646, 19.054], [-4.833, 9.73, 21.048], [-6.906, 6.343, 21.085], [-9.582, 5.831, 21.11], [-8.058, 12.16, 21.094], [-7.472, 9.255, 21.056], [-10.166, 8.786, 21.074], [-0.343, 1.542, 21.032], [1.141, 7.848, 20.938], [1.744, 4.957, 21.068], [-0.947, 4.464, 21.074], [-3.643, 3.931, 21.041], [-2.166, 10.223, 21.01], [-1.531, 7.362, 21.031], [-4.224, 6.844, 21.094]]}}, {"contact_face": "(001)", "contact_strains_percent": [1.7, -6.2], "area_angstrom2": 113.1, "formula": "Al45Cd51S59Ti60", "electron_barrier_eV": 0.12, "hole_barrier_eV": 2.05, "interface_energy_J_per_m2": 0.02, "rough_electron_barriers_at_the_semiconductors_upper_and_lower_faces_from_the_field_in_its_middle_eV": [-0.19, 0.42], "depth_of_the_deepest_atom_whose_bonding_differs_from_the_bulks_angstrom": 4.2, "k_mesh": [4, 2, 1], "largest_force_eV_per_angstrom": 0.086, "relaxation_settled": true, "thickest_mixed_layer_angstrom": 0.0, "contact_atoms": 105, "contact_atoms_over_3.6_angstrom_from_the_semiconductors": 72, "structure_from_the_learned_potential": {"lattice_angstrom": [[-8.341, 0.0, 0.0], [-4.17, -13.555, 0.0], [-0.191, 3.93, 38.17]], "species": ["Al", "Al", "Al", "Al", "Al", "Al", "Al", "Al", "Al", "Al", "Al", "Al", "Al", "Al", "Al", "Ti", "Ti", "Ti", "Ti", "Ti", "Ti", "Ti", "Ti", "Ti", "Ti", "Ti", "Ti", "Ti", "Ti", "Ti", "S", "S", "S", "S", "S", "S", "S", "S", "S", "S", "Cd", "Cd", "Cd", "Cd", "Cd", "Cd", "S", "Cd", "S", "S", "Cd", "S", "Cd", "Cd", "S", "Cd", "S", "Cd", "S", "Cd", "S", "Cd", "S", "Cd", "S", "Cd", "S", "Cd", "S", "Cd", "S", "Cd", "S", "Cd", "S", "Cd", "S", "Cd", "S", "Cd", "S", "Cd", "S", "Cd", "S", "Cd", "S", "Cd", "S", "Cd", "S", "Cd", "S", "Cd", "S", "Cd", "S", "Cd", "S", "Cd", "S", "Cd", "S", "Cd", "S", "Cd", "S", "Cd", "S", "Cd", "S", "Cd", "S", "Cd", "S", "Cd", "S", "Cd", "Cd", "Cd", "S", "S", "S", "S", "Cd", "Cd", "Cd", "Cd", "Cd", "Cd", "Cd", "S", "S", "S", "S", "S", "S", "S", "S", "S", "Ti", "Ti", "Ti", "Ti", "Ti", "Ti", "Ti", "Ti", "Ti", "Ti", "Ti", "Ti", "Ti", "Ti", "Ti", "Al", "Al", "Al", "Al", "Al", "Al", "Al", "Al", "Al", "Al", "Al", "Al", "Al", "Al", "Al", "Ti", "Ti", "Ti", "Ti", "Ti", "Ti", "Ti", "Ti", "Ti", "Ti", "Ti", "Ti", "Ti", "Ti", "Ti", "Al", "Al", "Al", "Al", "Al", "Al", "Al", "Al", "Al", "Al", "Al", "Al", "Al", "Al", "Al", "Ti", "Ti", "Ti", "Ti", "Ti", "Ti", "Ti", "Ti", "Ti", "Ti", "Ti", "Ti", "Ti", "Ti", "Ti"], "cartesian_positions_angstrom": [[-12.163, -13.306, -15.198], [-4.612, -1.67, -15.18], [-2.141, -0.699, -15.159], [-4.629, -10.672, -15.132], [-7.148, -11.557, -15.139], [-9.657, -12.428, -15.143], [-1.325, -3.425, -15.117], [-7.124, -2.566, -15.121], [-3.816, -4.347, -15.097], [-7.981, -8.828, -15.07], [-8.78, -6.142, -15.05], [-10.43, -9.787, -15.061], [-2.985, -7.02, -15.035], [-5.515, -7.902, -14.994], [-6.284, -5.276, -14.945], [-6.32, -0.699, -13.218], [-8.8, -1.514, -13.207], [-7.992, -13.432, -13.178], [-3.788, -8.943, -13.131], [-6.372, -9.814, -13.053], [-2.159, -5.18, -13.013], [-5.46, -3.389, -13.012], [-5.465, -12.436, -13.011], [-2.962, -2.504, -12.984], [-11.299, -11.6, -12.988], [-9.62, -7.923, -12.953], [-8.822, -10.788, -12.944], [-7.994, -4.172, -12.959], [-7.123, -7.027, -12.695], [-4.588, -6.308, -12.67], [-7.978, -0.001, -11.563], [-4.733, -1.46, -11.551], [-8.818, -5.872, -11.489], [-3.879, -4.367, -11.49], [-4.611, -10.488, -11.491], [-8.039, -9.007, -11.435], [-1.108, -2.852, -11.437], [-7.256, -12.067, -11.428], [-3.028, -7.618, -11.333], [-5.916, -6.57, -10.482], [-9.75, -12.717, -10.565], [-6.607, -3.684, -10.346], [-10.365, -10.077, -10.341], [-5.874, -9.012, -9.884], [-2.088, -4.507, -9.535], [-6.178, -0.078, -8.114], [-6.347, -2.699, -8.002], [-2.115, -6.741, -8.037], [-10.445, -9.289, -7.961], [-2.147, -2.534, -7.804], [-6.251, -6.664, -7.72], [-6.252, -9.28, -7.513], [-2.043, -0.117, -7.327], [-4.079, -10.202, -6.59], [-4.016, -12.75, -6.67], [-8.454, -10.168, -6.612], [-8.382, -12.718, -6.608], [-8.385, -3.387, -6.616], [-8.377, -5.955, -6.635], [-4.262, -3.362, -6.639], [-4.151, -5.923, -6.607], [-8.341, -6.774, -4.214], [-8.341, -9.329, -4.214], [-4.17, -6.774, -4.214], [-4.17, -9.329, -4.214], [-8.341, -13.552, -4.214], [-4.17, -2.551, -4.214], [-4.17, -13.552, -4.214], [-8.341, -2.551, -4.214], [-10.426, -10.163, -3.01], [-10.426, -12.718, -3.01], [-6.256, -10.163, -3.01], [-6.256, -12.718, -3.01], [-6.256, -3.386, -3.01], [-6.256, -5.94, -3.01], [-2.085, -3.386, -3.01], [-2.085, -5.94, -3.01], [-6.256, -6.774, -0.602], [-6.256, -9.329, -0.602], [-2.085, -6.774, -0.602], [-10.426, -9.329, -0.602], [-6.256, -13.552, -0.602], [-2.085, -2.551, -0.602], [-10.426, -13.552, -0.602], [-6.256, -2.551, -0.602], [-8.341, -10.163, 0.602], [-8.341, -12.718, 0.602], [-4.17, -10.163, 0.602], [-4.17, -12.718, 0.602], [-4.17, -3.386, 0.602], [-4.17, -5.94, 0.602], [-8.341, -3.386, 0.602], [-8.341, -5.94, 0.602], [-4.17, -6.774, 3.01], [-4.17, -9.329, 3.01], [-8.341, -6.774, 3.01], [-8.341, -9.329, 3.01], [-4.17, -13.552, 3.01], [-8.341, -2.551, 3.01], [-8.341, -13.552, 3.01], [-4.17, -2.551, 3.01], [-6.256, -10.163, 4.214], [-6.256, -12.718, 4.214], [-10.426, -10.163, 4.214], [-10.426, -12.718, 4.214], [-2.085, -3.386, 4.214], [-2.085, -5.94, 4.214], [-6.256, -3.386, 4.214], [-6.256, -5.94, 4.214], [-2.102, -6.778, 6.604], [-10.334, -9.325, 6.559], [-6.34, -6.779, 6.589], [-6.374, -9.342, 6.662], [-10.277, -13.533, 6.599], [-6.125, -2.54, 6.659], [-6.167, -13.501, 6.641], [-2.183, -2.505, 6.602], [-4.164, -10.183, 7.303], [-4.125, -3.537, 7.895], [-8.33, -3.192, 7.666], [-8.368, -5.81, 7.763], [-8.228, -12.775, 7.948], [-4.245, -6.076, 7.905], [-3.986, -12.625, 7.871], [-8.277, -10.176, 8.236], [-9.575, -8.313, 9.67], [-8.225, -4.918, 10.129], [-4.051, -0.268, 10.194], [-8.917, -2.219, 10.16], [-4.745, -6.706, 10.245], [-11.701, -12.061, 10.235], [-3.569, -9.151, 10.865], [-3.115, -2.879, 10.95], [-5.804, -4.233, 10.969], [-6.55, -1.123, 11.038], [-5.665, -13.333, 11.043], [-6.4, -10.358, 11.044], [-9.246, -11.281, 11.078], [-2.182, -5.976, 11.08], [-7.37, -7.448, 11.11], [-5.601, -8.54, 12.525], [-8.125, -9.455, 12.555], [-3.956, -4.88, 12.545], [-7.358, -12.164, 12.56], [-4.876, -2.203, 12.551], [-1.481, -3.999, 12.563], [-7.341, -3.13, 12.576], [-4.868, -11.293, 12.615], [-10.738, -10.334, 12.679], [-3.108, -7.599, 12.695], [-9.883, -13.046, 12.705], [-6.465, -5.825, 12.717], [-2.363, -1.319, 12.706], [-8.187, -0.423, 12.747], [-8.955, -6.703, 12.79], [-9.8, -8.566, 14.701], [-4.02, -9.42, 14.705], [-4.801, -6.719, 14.698], [-6.501, -10.347, 14.705], [-4.021, -0.405, 14.698], [-8.989, -11.245, 14.711], [-5.652, -4.004, 14.698], [-8.998, -2.248, 14.699], [-3.171, -3.114, 14.697], [-8.164, -4.867, 14.703], [-11.53, -12.131, 14.722], [-7.27, -7.688, 14.724], [-6.494, -1.343, 14.726], [-2.334, -5.768, 14.726], [-5.709, -13.034, 14.73], [-2.341, -1.317, 16.778], [-8.178, -0.413, 16.777], [-9.841, -13.066, 16.787], [-7.341, -12.158, 16.836], [-3.985, -4.903, 16.809], [-1.491, -4.01, 16.818], [-7.33, -3.117, 16.818], [-4.836, -2.222, 16.818], [-5.651, -8.537, 16.837], [-3.154, -7.616, 16.792], [-8.983, -6.722, 16.765], [-6.476, -5.818, 16.771], [-4.838, -11.248, 16.811], [-10.669, -10.342, 16.79], [-8.156, -9.447, 16.817], [-3.998, -0.422, 18.89], [-5.656, -13.081, 18.893], [-11.505, -12.166, 18.891], [-9.014, -11.252, 18.889], [-5.655, -4.021, 18.905], [-3.158, -3.116, 18.909], [-9.008, -2.206, 18.898], [-6.51, -1.304, 18.894], [-7.332, -7.603, 18.881], [-4.829, -6.693, 18.888], [-2.322, -5.804, 18.892], [-8.155, -4.915, 18.89], [-6.496, -10.347, 18.894], [-3.982, -9.446, 18.885], [-9.826, -8.527, 18.877], [-2.34, -1.328, 21.015], [-8.168, -0.436, 21.01], [-9.836, -13.098, 20.988], [-7.334, -12.172, 20.929], [-3.987, -4.898, 21.046], [-1.474, -4.013, 21.013], [-7.321, -3.101, 20.992], [-4.842, -2.223, 20.988], [-5.66, -8.508, 20.923], [-3.152, -7.61, 20.932], [-8.996, -6.708, 20.958], [-6.501, -5.791, 21.01], [-4.831, -11.262, 20.978], [-10.665, -10.353, 20.969], [-8.162, -9.433, 20.96]]}, "structure_relaxed_in_r2scan": {"lattice_angstrom": [[-8.341, 0.0, 0.0], [-4.17, -13.555, 0.0], [-0.191, 3.908, 38.156]], "species": ["Al", "Al", "Al", "Al", "Al", "Al", "Al", "Al", "Al", "Al", "Al", "Al", "Al", "Al", "Al", "Ti", "Ti", "Ti", "Ti", "Ti", "Ti", "Ti", "Ti", "Ti", "Ti", "Ti", "Ti", "Ti", "Ti", "Ti", "S", "S", "S", "S", "S", "S", "S", "S", "S", "S", "Cd", "Cd", "Cd", "Cd", "Cd", "Cd", "S", "Cd", "S", "S", "Cd", "S", "Cd", "Cd", "S", "Cd", "S", "Cd", "S", "Cd", "S", "Cd", "S", "Cd", "S", "Cd", "S", "Cd", "S", "Cd", "S", "Cd", "S", "Cd", "S", "Cd", "S", "Cd", "S", "Cd", "S", "Cd", "S", "Cd", "S", "Cd", "S", "Cd", "S", "Cd", "S", "Cd", "S", "Cd", "S", "Cd", "S", "Cd", "S", "Cd", "S", "Cd", "S", "Cd", "S", "Cd", "S", "Cd", "S", "Cd", "S", "Cd", "S", "Cd", "S", "Cd", "S", "Cd", "Cd", "Cd", "S", "S", "S", "S", "Cd", "Cd", "Cd", "Cd", "Cd", "Cd", "Cd", "S", "S", "S", "S", "S", "S", "S", "S", "S", "Ti", "Ti", "Ti", "Ti", "Ti", "Ti", "Ti", "Ti", "Ti", "Ti", "Ti", "Ti", "Ti", "Ti", "Ti", "Al", "Al", "Al", "Al", "Al", "Al", "Al", "Al", "Al", "Al", "Al", "Al", "Al", "Al", "Al", "Ti", "Ti", "Ti", "Ti", "Ti", "Ti", "Ti", "Ti", "Ti", "Ti", "Ti", "Ti", "Ti", "Ti", "Ti", "Al", "Al", "Al", "Al", "Al", "Al", "Al", "Al", "Al", "Al", "Al", "Al", "Al", "Al", "Al", "Ti", "Ti", "Ti", "Ti", "Ti", "Ti", "Ti", "Ti", "Ti", "Ti", "Ti", "Ti", "Ti", "Ti", "Ti"], "cartesian_positions_angstrom": [[-12.156, -13.3, -15.226], [-4.606, -1.644, -15.214], [-2.14, -0.679, -15.188], [-4.629, -10.664, -15.165], [-7.146, -11.542, -15.172], [-9.645, -12.429, -15.177], [-1.317, -3.394, -15.167], [-7.116, -2.534, -15.16], [-3.813, -4.322, -15.152], [-7.99, -8.791, -15.087], [-8.778, -6.13, -15.085], [-10.434, -9.755, -15.094], [-2.968, -7.015, -15.049], [-5.5, -7.925, -15.018], [-6.276, -5.278, -14.988], [-6.318, -0.695, -13.256], [-8.794, -1.487, -13.256], [-7.99, -13.406, -13.221], [-3.788, -8.992, -13.146], [-6.382, -9.835, -13.082], [-2.171, -5.088, -13.109], [-5.426, -3.379, -13.089], [-5.445, -12.414, -13.064], [-2.952, -2.486, -13.037], [-11.285, -11.609, -13.062], [-9.647, -7.855, -12.931], [-8.821, -10.735, -13.005], [-8.0, -4.137, -13.026], [-7.101, -6.999, -12.78], [-4.541, -6.341, -12.735], [-7.956, 0.008, -11.586], [-4.686, -1.441, -11.594], [-8.864, -5.881, -11.626], [-3.863, -4.381, -11.558], [-4.624, -10.545, -11.517], [-8.008, -8.959, -11.48], [-1.097, -2.844, -11.468], [-7.246, -12.032, -11.467], [-3.07, -7.654, -11.296], [-5.965, -6.49, -10.54], [-9.683, -12.691, -10.534], [-6.596, -3.609, -10.426], [-10.404, -10.053, -10.45], [-5.81, -8.936, -9.963], [-2.096, -4.49, -9.539], [-6.206, -0.096, -8.12], [-6.355, -2.732, -8.004], [-2.124, -6.734, -8.069], [-10.438, -9.288, -7.988], [-2.154, -2.483, -7.776], [-6.264, -6.648, -7.721], [-6.238, -9.267, -7.568], [-2.073, -0.068, -7.277], [-4.065, -10.174, -6.614], [-4.029, -12.727, -6.645], [-8.446, -10.143, -6.643], [-8.42, -12.691, -6.582], [-8.41, -3.403, -6.628], [-8.392, -5.961, -6.61], [-4.255, -3.377, -6.651], [-4.155, -5.929, -6.593], [-8.341, -6.774, -4.214], [-8.341, -9.329, -4.214], [-4.17, -6.774, -4.214], [-4.17, -9.329, -4.214], [-8.341, -13.552, -4.214], [-4.17, -2.551, -4.214], [-4.17, -13.552, -4.214], [-8.341, -2.551, -4.214], [-10.426, -10.163, -3.01], [-10.426, -12.718, -3.01], [-6.256, -10.163, -3.01], [-6.256, -12.718, -3.01], [-6.256, -3.386, -3.01], [-6.256, -5.94, -3.01], [-2.085, -3.386, -3.01], [-2.085, -5.94, -3.01], [-6.256, -6.774, -0.602], [-6.256, -9.329, -0.602], [-2.085, -6.774, -0.602], [-10.426, -9.329, -0.602], [-6.256, -13.552, -0.602], [-2.085, -2.551, -0.602], [-10.426, -13.552, -0.602], [-6.256, -2.551, -0.602], [-8.341, -10.163, 0.602], [-8.341, -12.718, 0.602], [-4.17, -10.163, 0.602], [-4.17, -12.718, 0.602], [-4.17, -3.386, 0.602], [-4.17, -5.94, 0.602], [-8.341, -3.386, 0.602], [-8.341, -5.94, 0.602], [-4.17, -6.774, 3.01], [-4.17, -9.329, 3.01], [-8.341, -6.774, 3.01], [-8.341, -9.329, 3.01], [-4.17, -13.552, 3.01], [-8.341, -2.551, 3.01], [-8.341, -13.552, 3.01], [-4.17, -2.551, 3.01], [-6.256, -10.163, 4.214], [-6.256, -12.718, 4.214], [-10.426, -10.163, 4.214], [-10.426, -12.718, 4.214], [-2.085, -3.386, 4.214], [-2.085, -5.94, 4.214], [-6.256, -3.386, 4.214], [-6.256, -5.94, 4.214], [-2.092, -6.736, 6.637], [-10.352, -9.286, 6.533], [-6.359, -6.763, 6.612], [-6.394, -9.332, 6.652], [-10.278, -13.527, 6.62], [-6.155, -2.525, 6.641], [-6.152, -13.502, 6.664], [-2.195, -2.496, 6.579], [-4.174, -10.164, 7.282], [-4.144, -3.5, 7.891], [-8.356, -3.149, 7.753], [-8.369, -5.8, 7.796], [-8.224, -12.791, 7.95], [-4.256, -6.039, 7.896], [-3.986, -12.588, 7.872], [-8.349, -10.194, 8.198], [-9.582, -8.295, 9.68], [-8.223, -4.87, 10.22], [-4.054, -0.292, 10.248], [-8.964, -2.177, 10.222], [-4.767, -6.706, 10.284], [-11.693, -12.046, 10.312], [-3.551, -9.106, 10.776], [-3.149, -2.868, 10.946], [-5.77, -4.232, 10.978], [-6.523, -1.146, 11.018], [-5.651, -13.359, 11.034], [-6.295, -10.392, 11.151], [-9.158, -11.239, 11.09], [-2.212, -5.919, 11.069], [-7.385, -7.518, 11.11], [-5.595, -8.54, 12.553], [-8.104, -9.46, 12.601], [-3.969, -4.864, 12.589], [-7.337, -12.191, 12.579], [-4.876, -2.175, 12.6], [-1.497, -3.996, 12.604], [-7.314, -3.146, 12.607], [-4.83, -11.356, 12.736], [-10.748, -10.319, 12.635], [-3.126, -7.593, 12.67], [-9.877, -13.019, 12.707], [-6.468, -5.841, 12.709], [-2.358, -1.321, 12.726], [-8.157, -0.446, 12.748], [-8.965, -6.689, 12.788], [-9.81, -8.562, 14.671], [-4.008, -9.433, 14.703], [-4.807, -6.723, 14.706], [-6.504, -10.35, 14.726], [-4.017, -0.398, 14.715], [-8.983, -11.243, 14.712], [-5.655, -4.005, 14.715], [-8.991, -2.248, 14.71], [-3.172, -3.112, 14.718], [-8.158, -4.888, 14.706], [-11.489, -12.157, 14.739], [-7.279, -7.676, 14.725], [-6.487, -1.335, 14.744], [-2.333, -5.785, 14.729], [-5.686, -13.064, 14.753], [-2.33, -1.319, 16.776], [-8.165, -0.423, 16.793], [-9.83, -13.056, 16.782], [-7.332, -12.162, 16.848], [-3.989, -4.918, 16.792], [-1.487, -4.015, 16.813], [-7.327, -3.124, 16.809], [-4.828, -2.22, 16.83], [-5.648, -8.537, 16.825], [-3.153, -7.629, 16.777], [-8.99, -6.729, 16.758], [-6.49, -5.822, 16.774], [-4.821, -11.254, 16.761], [-10.664, -10.336, 16.784], [-8.161, -9.441, 16.785], [-3.986, -0.428, 18.88], [-5.644, -13.08, 18.875], [-11.5, -12.165, 18.87], [-9.009, -11.243, 18.868], [-5.652, -4.03, 18.885], [-3.155, -3.127, 18.887], [-9.003, -2.21, 18.889], [-6.501, -1.314, 18.881], [-7.337, -7.613, 18.864], [-4.827, -6.71, 18.87], [-2.323, -5.813, 18.87], [-8.157, -4.926, 18.876], [-6.489, -10.347, 18.865], [-3.979, -9.451, 18.867], [-9.828, -8.528, 18.859], [-2.336, -1.328, 21.002], [-8.154, -0.428, 20.978], [-9.83, -13.104, 20.976], [-7.322, -12.156, 20.88], [-3.986, -4.913, 21.022], [-1.479, -4.018, 20.969], [-7.318, -3.111, 20.975], [-4.836, -2.24, 20.953], [-5.665, -8.523, 20.895], [-3.147, -7.617, 20.927], [-8.999, -6.71, 20.952], [-6.499, -5.8, 20.985], [-4.825, -11.254, 20.965], [-10.663, -10.355, 20.941], [-8.168, -9.43, 20.946]]}}, {"contact_face": "(110)", "contact_strains_percent": [2.3, -3.2], "area_angstrom2": 113.1, "formula": "Al40Cd49S55Ti51", "electron_barrier_eV": 0.01, "hole_barrier_eV": 2.15, "interface_energy_J_per_m2": 0.19, "rough_electron_barriers_at_the_semiconductors_upper_and_lower_faces_from_the_field_in_its_middle_eV": [-0.38, 0.4], "depth_of_the_deepest_atom_whose_bonding_differs_from_the_bulks_angstrom": 4.1, "k_mesh": [4, 2, 1], "largest_force_eV_per_angstrom": 0.109, "relaxation_settled": true, "thickest_mixed_layer_angstrom": 0.3, "contact_atoms": 91, "contact_atoms_over_3.6_angstrom_from_the_semiconductors": 54, "structure_from_the_learned_potential": {"lattice_angstrom": [[-8.341, 0.0, 0.0], [-4.17, -13.555, 0.0], [-3.923, -5.137, 35.788]], "species": ["Ti", "Ti", "Ti", "Ti", "Ti", "Ti", "Ti", "Ti", "Ti", "Ti", "Al", "Al", "Al", "Al", "Al", "Al", "Al", "Al", "Al", "Al", "Ti", "Ti", "Ti", "Ti", "Ti", "Ti", "Ti", "Ti", "Ti", "Ti", "S", "S", "S", "S", "Cd", "Cd", "S", "Cd", "S", "S", "Cd", "S", "S", "S", "Cd", "Cd", "S", "Cd", "Cd", "Cd", "S", "Cd", "S", "Cd", "S", "Cd", "S", "Cd", "S", "Cd", "S", "Cd", "S", "Cd", "S", "Cd", "S", "Cd", "S", "Cd", "S", "Cd", "S", "Cd", "S", "Cd", "S", "Cd", "S", "Cd", "S", "Cd", "S", "Cd", "S", "Cd", "S", "Cd", "S", "Cd", "S", "Cd", "S", "Cd", "S", "Cd", "S", "Cd", "S", "Cd", "S", "Cd", "S", "Cd", "S", "Cd", "S", "Cd", "S", "Cd", "S", "Cd", "S", "S", "Cd", "S", "S", "S", "Cd", "Cd", "Cd", "Cd", "Cd", "Cd", "Cd", "S", "S", "S", "S", "Ti", "Ti", "S", "S", "S", "S", "Ti", "Cd", "Ti", "Ti", "Ti", "Ti", "Ti", "Ti", "Ti", "Ti", "Al", "Al", "Al", "Al", "Al", "Al", "Al", "Al", "Al", "Al", "Ti", "Ti", "Ti", "Ti", "Ti", "Ti", "Ti", "Ti", "Ti", "Ti", "Al", "Al", "Al", "Al", "Al", "Al", "Al", "Al", "Al", "Al", "Ti", "Ti", "Ti", "Ti", "Ti", "Ti", "Ti", "Ti", "Ti", "Ti", "Al", "Al", "Al", "Al", "Al", "Al", "Al", "Al", "Al", "Al"], "cartesian_positions_angstrom": [[-8.64, -9.539, -14.887], [-9.452, -6.816, -14.87], [-4.923, -8.17, -14.873], [-5.734, -5.477, -14.854], [-4.087, -10.896, -14.872], [-7.802, -12.23, -14.83], [-1.905, -4.097, -14.815], [-2.751, -1.379, -14.776], [-6.574, -2.784, -14.761], [-7.416, -0.071, -14.743], [-10.959, -8.876, -13.663], [-4.222, -3.404, -13.571], [-3.405, -6.142, -13.57], [-5.103, -0.688, -13.52], [-10.143, -11.571, -13.482], [-5.509, -12.917, -13.47], [-6.352, -10.142, -13.432], [-7.226, -7.503, -13.349], [-7.962, -4.801, -13.313], [-8.83, -2.104, -13.257], [-5.473, -5.378, -12.035], [-8.754, -9.637, -12.046], [-9.66, -6.9, -12.032], [-4.788, -8.06, -12.019], [-4.075, -10.821, -12.023], [-7.822, -12.231, -11.988], [-2.037, -4.258, -11.952], [-2.926, -1.427, -11.921], [-6.36, -2.587, -11.829], [-11.526, -13.423, -11.755], [-10.977, -8.87, -11.238], [-4.156, -3.506, -11.118], [-5.08, -0.493, -11.061], [-5.594, -12.943, -11.036], [-7.632, -4.784, -10.345], [-8.782, -2.085, -10.198], [-5.589, -6.744, -10.136], [-5.939, -9.764, -10.032], [-8.3, -10.863, -10.093], [-9.938, -5.734, -10.0], [-10.88, -11.264, -9.582], [-1.969, -2.478, -8.022], [-6.263, -2.756, -8.051], [-10.526, -9.402, -7.762], [-6.485, -0.245, -8.249], [-10.425, -6.888, -7.726], [-6.295, -9.38, -7.556], [-6.158, -6.863, -7.523], [-2.209, -0.104, -7.338], [-4.191, -10.255, -6.522], [-4.164, -12.794, -6.647], [-8.464, -10.278, -6.587], [-8.609, -12.837, -6.707], [-8.298, -3.328, -6.631], [-8.314, -5.927, -6.628], [-4.171, -3.26, -6.719], [-4.074, -5.844, -6.581], [-8.341, -6.774, -4.214], [-8.341, -9.329, -4.214], [-4.17, -6.774, -4.214], [-4.17, -9.329, -4.214], [-8.341, -13.552, -4.214], [-4.17, -2.551, -4.214], [-4.17, -13.552, -4.214], [-8.341, -2.551, -4.214], [-10.426, -10.163, -3.01], [-10.426, -12.718, -3.01], [-6.256, -10.163, -3.01], [-6.256, -12.718, -3.01], [-6.256, -3.386, -3.01], [-6.256, -5.94, -3.01], [-2.085, -3.386, -3.01], [-2.085, -5.94, -3.01], [-6.256, -6.774, -0.602], [-6.256, -9.329, -0.602], [-2.085, -6.774, -0.602], [-10.426, -9.329, -0.602], [-6.256, -13.552, -0.602], [-2.085, -2.551, -0.602], [-10.426, -13.552, -0.602], [-6.256, -2.551, -0.602], [-8.341, -10.163, 0.602], [-8.341, -12.718, 0.602], [-4.17, -10.163, 0.602], [-4.17, -12.718, 0.602], [-4.17, -3.386, 0.602], [-4.17, -5.94, 0.602], [-8.341, -3.386, 0.602], [-8.341, -5.94, 0.602], [-4.17, -6.774, 3.01], [-4.17, -9.329, 3.01], [-8.341, -6.774, 3.01], [-8.341, -9.329, 3.01], [-4.17, -13.552, 3.01], [-8.341, -2.551, 3.01], [-8.341, -13.552, 3.01], [-4.17, -2.551, 3.01], [-6.256, -10.163, 4.214], [-6.256, -12.718, 4.214], [-10.426, -10.163, 4.214], [-10.426, -12.718, 4.214], [-2.085, -3.386, 4.214], [-2.085, -5.94, 4.214], [-6.256, -3.386, 4.214], [-6.256, -5.94, 4.214], [-2.036, -6.856, 6.558], [-10.566, -9.396, 6.681], [-6.327, -6.852, 6.527], [-6.427, -9.388, 6.679], [-10.409, -13.68, 6.543], [-6.145, -2.663, 6.695], [-6.276, -13.624, 6.536], [-1.964, -2.616, 6.693], [-8.364, -12.684, 7.699], [-4.042, -3.592, 7.746], [-4.159, -12.854, 7.709], [-4.185, -6.121, 7.734], [-8.339, -5.942, 7.835], [-4.321, -10.305, 7.799], [-8.512, -10.149, 7.978], [-8.236, -3.371, 8.038], [-7.287, -7.23, 9.733], [-4.267, -0.475, 9.777], [-0.995, -0.184, 9.839], [-3.354, -6.807, 9.988], [-5.36, -10.466, 10.194], [-3.069, -3.581, 10.235], [-9.482, -9.329, 10.385], [-7.44, -2.505, 10.421], [-7.325, -9.55, 11.426], [-5.205, -2.749, 11.444], [-5.538, -5.091, 11.57], [-11.118, -12.618, 11.562], [-7.664, -11.886, 11.616], [-9.03, -5.801, 11.629], [-2.494, -1.876, 11.696], [-4.61, -8.63, 11.722], [-5.104, -11.809, 12.3], [-10.231, -7.844, 12.323], [-2.924, -4.873, 12.345], [-8.165, -1.099, 12.371], [-9.75, -10.714, 12.398], [-7.65, -3.933, 12.418], [-6.906, -6.826, 12.53], [-4.788, -0.101, 12.565], [-1.448, -3.106, 13.862], [-2.267, -0.345, 13.873], [-8.243, -8.68, 13.9], [-5.282, -4.561, 13.928], [-3.535, -9.913, 13.896], [-6.162, -1.926, 13.908], [-4.352, -7.123, 13.923], [-7.38, -11.32, 13.945], [-11.145, -12.641, 14.006], [-9.049, -5.861, 14.054], [-3.786, -2.454, 15.046], [-5.887, -9.228, 15.107], [-5.067, -11.924, 15.258], [-2.978, -5.157, 15.283], [-6.712, -6.57, 15.314], [-10.476, -7.909, 15.305], [-9.647, -10.643, 15.309], [-7.559, -3.868, 15.318], [-8.82, -13.351, 15.303], [-8.383, -1.123, 15.298], [-8.172, -8.59, 16.696], [-4.419, -7.217, 16.704], [-9.029, -5.88, 16.76], [-7.337, -11.266, 16.699], [-3.612, -9.921, 16.673], [-6.088, -1.827, 16.671], [-2.343, -0.442, 16.658], [-11.122, -12.647, 16.719], [-5.249, -4.5, 16.705], [-1.533, -3.153, 16.665], [-9.651, -10.614, 18.115], [-5.867, -9.232, 18.084], [-10.492, -7.92, 18.142], [-8.82, -13.317, 18.092], [-5.05, -11.955, 18.101], [-7.564, -3.832, 18.126], [-3.803, -2.47, 18.043], [-8.398, -1.134, 18.093], [-6.703, -6.534, 18.142], [-2.973, -5.194, 18.152], [-8.169, -8.564, 19.52], [-4.418, -7.214, 19.573], [-9.023, -5.88, 19.559], [-7.34, -11.267, 19.503], [-3.595, -9.927, 19.53], [-6.099, -1.8, 19.502], [-2.358, -0.441, 19.456], [-11.114, -12.644, 19.521], [-5.257, -4.499, 19.525], [-1.535, -3.166, 19.526]]}, "structure_relaxed_in_r2scan": {"lattice_angstrom": [[-8.341, 0.0, 0.0], [-4.17, -13.555, 0.0], [-3.931, -5.138, 35.778]], "species": ["Ti", "Ti", "Ti", "Ti", "Ti", "Ti", "Ti", "Ti", "Ti", "Ti", "Al", "Al", "Al", "Al", "Al", "Al", "Al", "Al", "Al", "Al", "Ti", "Ti", "Ti", "Ti", "Ti", "Ti", "Ti", "Ti", "Ti", "Ti", "S", "S", "S", "S", "Cd", "Cd", "S", "Cd", "S", "S", "Cd", "S", "S", "S", "Cd", "Cd", "S", "Cd", "Cd", "Cd", "S", "Cd", "S", "Cd", "S", "Cd", "S", "Cd", "S", "Cd", "S", "Cd", "S", "Cd", "S", "Cd", "S", "Cd", "S", "Cd", "S", "Cd", "S", "Cd", "S", "Cd", "S", "Cd", "S", "Cd", "S", "Cd", "S", "Cd", "S", "Cd", "S", "Cd", "S", "Cd", "S", "Cd", "S", "Cd", "S", "Cd", "S", "Cd", "S", "Cd", "S", "Cd", "S", "Cd", "S", "Cd", "S", "Cd", "S", "Cd", "S", "Cd", "S", "S", "Cd", "S", "S", "S", "Cd", "Cd", "Cd", "Cd", "Cd", "Cd", "Cd", "S", "S", "S", "S", "Ti", "Ti", "S", "S", "S", "S", "Ti", "Cd", "Ti", "Ti", "Ti", "Ti", "Ti", "Ti", "Ti", "Ti", "Al", "Al", "Al", "Al", "Al", "Al", "Al", "Al", "Al", "Al", "Ti", "Ti", "Ti", "Ti", "Ti", "Ti", "Ti", "Ti", "Ti", "Ti", "Al", "Al", "Al", "Al", "Al", "Al", "Al", "Al", "Al", "Al", "Ti", "Ti", "Ti", "Ti", "Ti", "Ti", "Ti", "Ti", "Ti", "Ti", "Al", "Al", "Al", "Al", "Al", "Al", "Al", "Al", "Al", "Al"], "cartesian_positions_angstrom": [[-8.637, -9.532, -14.903], [-9.464, -6.826, -14.897], [-4.913, -8.167, -14.898], [-5.736, -5.468, -14.876], [-4.102, -10.891, -14.875], [-7.781, -12.217, -14.848], [-1.898, -4.081, -14.826], [-2.736, -1.356, -14.759], [-6.581, -2.784, -14.766], [-7.428, -0.069, -14.736], [-10.953, -8.88, -13.655], [-4.221, -3.381, -13.591], [-3.408, -6.13, -13.565], [-5.095, -0.664, -13.529], [-10.13, -11.566, -13.486], [-5.5, -12.908, -13.447], [-6.36, -10.124, -13.418], [-7.221, -7.496, -13.382], [-7.968, -4.81, -13.321], [-8.829, -2.11, -13.25], [-5.476, -5.346, -12.047], [-8.775, -9.651, -12.041], [-9.658, -6.906, -12.058], [-4.775, -8.019, -12.019], [-4.063, -10.793, -12.045], [-7.815, -12.218, -11.998], [-2.043, -4.254, -11.959], [-2.936, -1.431, -11.961], [-6.324, -2.524, -11.849], [-11.515, -13.416, -11.694], [-10.972, -8.833, -11.242], [-4.16, -3.497, -11.121], [-5.05, -0.468, -11.075], [-5.585, -12.916, -11.052], [-7.612, -4.688, -10.32], [-8.776, -2.018, -10.232], [-5.643, -6.717, -10.154], [-5.901, -9.772, -10.044], [-8.286, -10.86, -10.084], [-9.903, -5.723, -10.012], [-10.902, -11.287, -9.617], [-1.972, -2.462, -7.994], [-6.253, -2.838, -8.014], [-10.515, -9.387, -7.765], [-6.653, -0.361, -8.429], [-10.404, -6.874, -7.745], [-6.288, -9.375, -7.538], [-6.149, -6.859, -7.556], [-2.232, -0.081, -7.294], [-4.171, -10.261, -6.538], [-4.162, -12.801, -6.635], [-8.459, -10.305, -6.613], [-8.648, -12.854, -6.688], [-8.306, -3.341, -6.638], [-8.304, -5.932, -6.61], [-4.138, -3.276, -6.734], [-4.059, -5.857, -6.572], [-8.341, -6.774, -4.214], [-8.341, -9.329, -4.214], [-4.17, -6.774, -4.214], [-4.17, -9.329, -4.214], [-8.341, -13.552, -4.214], [-4.17, -2.551, -4.214], [-4.17, -13.552, -4.214], [-8.341, -2.551, -4.214], [-10.426, -10.163, -3.01], [-10.426, -12.718, -3.01], [-6.256, -10.163, -3.01], [-6.256, -12.718, -3.01], [-6.256, -3.386, -3.01], [-6.256, -5.94, -3.01], [-2.085, -3.386, -3.01], [-2.085, -5.94, -3.01], [-6.256, -6.774, -0.602], [-6.256, -9.329, -0.602], [-2.085, -6.774, -0.602], [-10.426, -9.329, -0.602], [-6.256, -13.552, -0.602], [-2.085, -2.551, -0.602], [-10.426, -13.552, -0.602], [-6.256, -2.551, -0.602], [-8.341, -10.163, 0.602], [-8.341, -12.718, 0.602], [-4.17, -10.163, 0.602], [-4.17, -12.718, 0.602], [-4.17, -3.386, 0.602], [-4.17, -5.94, 0.602], [-8.341, -3.386, 0.602], [-8.341, -5.94, 0.602], [-4.17, -6.774, 3.01], [-4.17, -9.329, 3.01], [-8.341, -6.774, 3.01], [-8.341, -9.329, 3.01], [-4.17, -13.552, 3.01], [-8.341, -2.551, 3.01], [-8.341, -13.552, 3.01], [-4.17, -2.551, 3.01], [-6.256, -10.163, 4.214], [-6.256, -12.718, 4.214], [-10.426, -10.163, 4.214], [-10.426, -12.718, 4.214], [-2.085, -3.386, 4.214], [-2.085, -5.94, 4.214], [-6.256, -3.386, 4.214], [-6.256, -5.94, 4.214], [-2.043, -6.844, 6.577], [-10.587, -9.387, 6.664], [-6.328, -6.842, 6.542], [-6.45, -9.38, 6.667], [-10.416, -13.667, 6.565], [-6.139, -2.652, 6.683], [-6.278, -13.626, 6.547], [-1.954, -2.62, 6.685], [-8.364, -12.69, 7.693], [-4.043, -3.573, 7.793], [-4.169, -12.842, 7.699], [-4.19, -6.107, 7.716], [-8.34, -5.941, 7.835], [-4.341, -10.292, 7.812], [-8.537, -10.16, 7.995], [-8.216, -3.369, 8.063], [-7.27, -7.259, 9.747], [-4.196, -0.489, 9.799], [-1.056, -0.173, 9.85], [-3.396, -6.73, 10.037], [-5.378, -10.497, 10.18], [-3.068, -3.597, 10.251], [-9.449, -9.318, 10.372], [-7.402, -2.477, 10.414], [-7.291, -9.553, 11.471], [-5.18, -2.746, 11.467], [-5.519, -5.099, 11.532], [-11.116, -12.634, 11.564], [-7.689, -11.883, 11.596], [-9.005, -5.807, 11.628], [-2.501, -1.899, 11.74], [-4.599, -8.65, 11.731], [-5.134, -11.87, 12.308], [-10.209, -7.859, 12.299], [-2.924, -4.943, 12.376], [-8.179, -1.091, 12.347], [-9.752, -10.7, 12.402], [-7.64, -3.923, 12.415], [-6.898, -6.822, 12.553], [-4.77, -0.078, 12.614], [-1.438, -3.142, 13.87], [-2.263, -0.326, 13.881], [-8.253, -8.682, 13.905], [-5.293, -4.556, 13.894], [-3.529, -9.914, 13.886], [-6.173, -1.923, 13.906], [-4.354, -7.112, 13.916], [-7.391, -11.314, 13.922], [-11.154, -12.631, 13.981], [-9.047, -5.861, 14.041], [-3.774, -2.434, 14.978], [-5.885, -9.211, 15.08], [-5.074, -11.912, 15.266], [-2.991, -5.153, 15.289], [-6.71, -6.55, 15.322], [-10.486, -7.9, 15.299], [-9.658, -10.639, 15.314], [-7.555, -3.862, 15.321], [-8.828, -13.336, 15.31], [-8.393, -1.119, 15.287], [-8.176, -8.592, 16.689], [-4.418, -7.201, 16.691], [-9.033, -5.88, 16.761], [-7.342, -11.248, 16.697], [-3.617, -9.907, 16.661], [-6.092, -1.834, 16.652], [-2.344, -0.431, 16.653], [-11.132, -12.641, 16.714], [-5.255, -4.49, 16.698], [-1.535, -3.142, 16.651], [-9.676, -10.616, 18.114], [-5.853, -9.206, 18.08], [-10.516, -7.927, 18.139], [-8.838, -13.316, 18.092], [-5.045, -11.941, 18.107], [-7.567, -3.831, 18.119], [-3.809, -2.462, 18.038], [-8.401, -1.13, 18.08], [-6.694, -6.518, 18.157], [-2.992, -5.191, 18.151], [-8.17, -8.557, 19.499], [-4.419, -7.204, 19.571], [-9.03, -5.876, 19.547], [-7.345, -11.248, 19.486], [-3.604, -9.921, 19.528], [-6.104, -1.792, 19.489], [-2.365, -0.441, 19.436], [-11.117, -12.643, 19.514], [-5.254, -4.489, 19.513], [-1.541, -3.164, 19.523]]}}], "notes_on_the_results": {"notes": ["in cells 1, 2, 3 and 4 the two interfaces together are rich in the semiconductor's anions, as the search could choose among a face's endings and add atoms; a real contact with fewer to draw on could have another barrier", "at electron barriers under 0.18 eV the Fermi level is inside r²SCAN's own conduction band, whose electrons may hold the barrier up", "a negative interface energy may mean that the two crystals gain by reacting, or may come from where a free chemical potential was put in its range. The barrier is that of the arrangements found, and another search could give a different one", "the search could add or remove atoms at the chemical potentials given, as if from a reservoir, and the interface energy includes what that gained; had the two crystals been their only source, with pure elements left over, the same cells would give 0.88 J/m², or less if those elements reacted in turn", "the calculated gap is 0.2 to 0.4 eV narrower than the measured one"]}, "run_times": ["structure search with the learned potential PET-MAD, 7 runs (195 to 215 atoms): 789 to 1,703 s each on 16 vCPUs (AMD EPYC, Intel Xeon).", "r²SCAN relaxation in our DFT code, 4 runs (195 to 215 atoms): 501 to 732 s each on 16 vCPUs (AMD EPYC, Intel Xeon).", "r²SCAN single point in our DFT code (213 atoms): 283 s on 60 vCPUs (AMD EPYC).", "r²SCAN single point in our DFT code, 3 runs (195 to 215 atoms): 119 to 143 s each on 60 vCPUs (AMD EPYC)."]}